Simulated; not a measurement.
{"formula": "Sc2(SO4)3", "space_group": "R-3c", "property": "band gap", "method": {"name": "HSE06, without phonons or spin–orbit coupling, but for the values that name the coupling", "program": "dft"}, "notes": ["HSE06's band edges were sought on its k-mesh, at points where the ground state's bands lie at or near their edges, and where its own levels pointed to a narrower gap. So a place that symmetry doesn't fix is usually taken from those bands, and is only rough.", "Coordinates of k are in the reciprocal axes of the conventional cell."], "structure": {"cell": {"a": 8.791, "c": 22.628}, "sites": [["Sc", "12c", 0, 0, 0.1438], ["S", "18e", 0.2865, 0, 0.25], ["O", "36f", 0.0284, 0.206, 0.9084], ["O", "36f", 0.0286, 0.2055, 0.1974]], "relaxed_in": "r²SCAN", "starting_structure": "a measured one from the Crystallography Open Database"}, "values": {"band_gap_eV": 6.55, "gap_type": "indirect", "valence_top_at": "Γ", "conduction_bottom_at": "near k = (0.2, 0.2, 0)", "least_direct_gap_eV": 6.6, "least_direct_gap_at": "Γ", "band_gap_with_spin_orbit_eV": 6.55}, "ground_state": {"method": "r²SCAN", "program": "dft", "energy_above_hull_meV_per_atom": 0, "band_gap_eV": 5.06, "magnetic_order": "none"}, "notes_on_the_results": {"notes": ["At their nearest, the two edges' k-points lie 0.29 Å⁻¹ apart.", "Spin–orbit coupling doesn't change the gap in r²SCAN on this structure, and so is taken not to change HSE06's."], "on_the_method": {"known_error": "In our tests on 19 crystals other than halides to which it gave over 6 eV, HSE06 missed the measured gap, mostly an edge of absorption, by 0.65 eV on average, and was usually too narrow."}}, "run_times": {"this_property": ["HSE06 single point with band energies (34 atoms, 16 k-points, bands at 2 k-points): 29 s on 16 vCPUs (AMD EPYC).", "r²SCAN+SOC single point with band energies (34 atoms, 25 k-points, with a search for the band edges over many further k-points): 25 s on 16 vCPUs (AMD EPYC).", "Together these used 14 vCPU-minutes.", "Of these, the runs added for a study of the band edges with spin–orbit coupling (methods run: r²SCAN+SOC) used 6.7 vCPU-minutes.", "A calculation may also rest on runs that weren't added for it."]}}